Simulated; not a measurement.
{"formula": "Mn2Sb2O7", "space_group": "Fd-3m", "property": "refractive index and optical absorption", "method": {"name": "r²SCAN+U by independent particles, moved to HSE06's gap, without excitons, local fields, phonons or spin–orbit coupling", "program": "dft", "known_error": "We have no test on magnets, and in our tests on 54 other crystals with direct gaps over 1.2 eV, it missed the refractive index measured below the gap by 3% on average."}, "notes": ["In a magnet one shift for all transitions is crude, and those within an ion's own shell, which colour many such crystals, are missing. Its magnetic order, with its orbitals, has less symmetry than the given structure, and so adds to any difference between polarisations. Domains, or warmth, would average that part out. If p, d or f levels of Sb form a band edge, spin–orbit coupling mixes them, which can brighten a weak or forbidden transition, though not one that parity forbids, and can shrink the spread between polarisations.", "The onsets share the error of HSE06's gap. In our tests on eight chalcogenides of divalent manganese, HSE06 missed the measured gap by 0.3 eV on average, and was about 1 eV too narrow in the one oxide.", "The remaining notes are on the crystal's structure and ground state.", "A real form can lie above another if it is made at high pressure or temperature. DFT can also misrank two forms, as r²SCAN puts rutile above anatase, and hcp Co above bcc.", "In our tests on oxides of divalent Mn or Ni, the gap in r²SCAN with a U was mostly too narrow, by up to 1.8 eV.", "r²SCAN+U can choose the wrong magnetic order, or give one to a crystal that really has none."], "caution": "Some of these results are doubtful; see the notes after them.", "structure": {"origin_choice": 2, "cell": {"a": 10.164}, "sites": [["Mn", "16c", 0, 0, 0], ["Sb", "16d", 0.5, 0.5, 0.5], ["O", "8a", 0.125, 0.125, 0.125], ["O", "48f", 0.4235, 0.125, 0.125]], "relaxed_in": "r²SCAN+U (U = 1.7 eV on Mn)", "starting_structure": "a calculated one from the Materials Project"}, "values": {"refractive_index_at_long_wavelengths": 1.95, "electronic_permittivity": 3.78, "refractive_index_at_589_nm": 2.0, "abbe_number": null, "onset_of_direct_absorption_at_1_per_μm_eV": 3.0, "onset_above_band_gap_eV": 1.32, "onset_of_direct_absorption_at_10_per_μm_eV": 5.29, "direct_absorption_at_589_nm_per_μm": 0.13, "efficiency_of_an_ideal_solar_cell_0.5_μm_thick_by_direct_absorption_percent": 6.5}, "ground_state": {"method": "r²SCAN+U", "program": "dft", "energy_above_hull_meV_per_atom": 33, "magnetic_order": "antiferromagnetic"}, "notes_on_the_results": {"notes": ["Every transition is moved up by 0.84 eV, which makes the least direct gap 1.76 eV, as in HSE06. The band gap in HSE06 is 1.68 eV, and without phonons nothing is absorbed between the two.", "The transition across r²SCAN+U's least direct gap is forbidden or nearly so: its Kane energy 2|p|²/m is under 0.01 eV. The first transition at that point whose mean Kane energy is 1 eV or more lies 1.52 eV higher.", "Direct absorption that is under 1 per μm, but can still matter in a thick piece, begins at the least direct gap of 1.76 eV.", "Some polarisation reaches 1 per μm at 2.87 eV, and at 3.06 eV all of them do, a spread of 0.19 eV.", "Up to 9 eV, the mean ε₂, smoothed, has peaks of 0.61 at 4.0 eV and 3.8 at 7.7 eV.", "Light of 589 nm lies above the direct gap, so the index there is the real part of a complex one, which we haven't tested and which can change fast with the wavelength. The mean index rises by 0.0408 from 656 to 486 nm, for an Abbe number of 24.6, which doesn't count, since the crystal absorbs at or near those wavelengths.", "Sunlight (AM1.5G) offers 23.1 mA/cm² above the band gap of 1.68 eV, of which a film 500 nm thick on a mirror, with no reflection at its front, absorbs 5.3 by direct transitions. With only the radiative loss of a perfect absorber with that gap, a film's efficiency would be 6.5%.", "The remaining notes are on the crystal's structure and ground state.", "Another structure of this formula, a measured one (COD 8104321) in space group P3_121, lies 12 meV per atom below the crystal."]}, "run_times": {"this_property": ["HSE06 single point with band energies (44 atoms, 18 k-points, bands at 4 k-points, spin-polarised): 1.7 min on 32 vCPUs (AMD EPYC).", "r²SCAN+U single point with independent-particle optics, 2 runs (44 atoms, 108 k-points, spin-polarised): 2.4 min (1 k-point for the optics, 95 empty bands) and 42 min (159 empty bands) on 16 vCPUs (AMD EPYC).", "Together these used 13 vCPU-hours."]}}